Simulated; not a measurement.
{"formula": "Mg5MnSb4", "space_group": "P3m1", "property": "magnetic ground state among collinear orders", "method": {"name": "r²SCAN+rVV10", "program": "dft", "known_error": "On insulators without a U in our tests, it told rightly whether a magnet has a net moment or is an antiferromagnet in 124 of 135, missed measured ordered moments by 0.4 μB on average, and gave an order to 9 of 22 that really have none. Its competing phases and elements may have used any of our builds. Put on one zero, their energies agreed within 0.13 meV per atom in nine of ten, but about one magnetic run in fifty ended in another state."}, "notes": ["The moments are spins alone, and a site's is that within a sphere whose radius is about 0.4 of its atom's shortest bond.", "The values with spin–orbit coupling rest on a further run, with no atom moved and the spins started along c. All the others leave it out.", "Without a U, the gap in r²SCAN+rVV10 of a compound with moments on an open d shell can be several times too narrow.", "With spin–orbit coupling a gap in r²SCAN+rVV10 is usually too narrow, so it needn't be nearer the real one than the gap without."], "caution": "Some of these results are doubtful; see the notes after them.", "values": {"magnetic_order": "antiferromagnetic", "kind_of_order_is_decided_in_this_method": true, "net_moment_μB_per_formula_unit": 0.0, "site_moments_μB": {"Mn": [4.28, -4.28]}, "with_spin_orbit": {"sizes_of_spin_moments_μB": {"Mn": 4.28}}, "without_it_on_the_same_k_points": {"sizes_of_spin_moments_μB": {"Mn": 4.28}}, "list_of_orders": [{"order": "the ground state's order (spins opposed in 2/3 of the Mn–Mn pairs at 4.53 Å and all at 14.37 Å)", "energy_meV_per_magnetic_atom": -89}, {"order": "spins opposed in 2/3 of the Mn–Mn pairs at 4.53 Å and none at 14.37 Å", "energy_meV_per_magnetic_atom": -89}, {"order": "spins opposed in none of the Mn–Mn pairs at 4.53 Å and all at 14.37 Å", "energy_meV_per_magnetic_atom": -2.4}, {"order": "parallel spins", "energy_meV_per_magnetic_atom": 0}]}, "structure": {"cell": {"a": 4.518, "c": 14.376}, "sites": [["Mg", "1a", 0, 0, 0], ["Mg", "1a", 0, 0, 0.4973], ["Mg", "1b", "1/3", "2/3", 0.1856], ["Mg", "1b", "1/3", "2/3", 0.6814], ["Mg", "1c", "2/3", "1/3", 0.8667], ["Mn", "1c", "2/3", "1/3", 0.3681], ["Sb", "1a", 0, 0, 0.2998], ["Sb", "1a", 0, 0, 0.796], ["Sb", "1c", "2/3", "1/3", 0.0708], ["Sb", "1c", "2/3", "1/3", 0.5664]], "relaxed_in": "r²SCAN+rVV10", "starting_structure": "a calculated one from the Alexandria database"}, "ground_state": {"method": "r²SCAN+rVV10", "program": "dft", "energy_above_hull_meV_per_atom": 27}, "notes_on_the_results": {"notes": ["By their coarse meshes of k-points, the list's energies can be several meV off.", "Spins are opposed in 2/3 of the Mn–Mn pairs at 4.52 Å. The spins form alternating (011) layers, 3.8 Å apart.", "This is the lowest state found from four collinear starts. The list's distances and energies, per Mn, are from rougher runs with fewer k-points, on the structure relaxed from parallel spins. With the two compared states relaxed and with the full k-points, this state lies 94 meV per Mn below parallel spins.", "By our own fit to the orders' energies, the Mn–Mn pairs at 4.53 Å favour opposed spins, yet this order has 1/3 of them parallel. So a non-collinear order, which this search leaves out, may be lower.", "In its magnetic order, a distortion shifts atoms by up to 0.02 Å, which is averaged out in the structure that is given."]}}